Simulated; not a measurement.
{"formula": "SnTeO4", "space_group": "Pnc2", "property": "refractive index and optical absorption", "method": {"name": "r²SCAN by independent particles, moved to HSE06's gap, without excitons, local fields, phonons or spin–orbit coupling", "program": "dft", "known_error": "In our tests on 54 crystals with direct gaps over 1.2 eV, it missed the refractive index measured below the gap by 3% on average, while Abbe numbers were about a quarter too high, and absorption near the edge was often only half the measured."}, "notes": ["Local fields, which are strong in a molecule or a molecular ion, would lower the index most along its bonds, and can halve the birefringence. If p, d or f levels of Te form a band edge, spin–orbit coupling mixes them, which can brighten a weak or forbidden transition, though not one that parity forbids, and can shrink the spread between polarisations.", "The onsets share the error of HSE06's gap. In our tests on 31 oxides and halides of Zn, Cd, Ga, In, Ge, Sn or Sb, HSE06's gap was nearly always narrower than the measured one, by 0.55 eV on average.", "Coordinates of k are in the reciprocal axes of the conventional cell.", "The remaining notes are on the crystal's structure and ground state.", "The gap in r²SCAN is typically 20 to 30% too narrow, by our tests."], "values": {"refractive_index_at_long_wavelengths": 2.23, "electronic_permittivity": 4.97, "refractive_index_at_589_nm": 2.32, "refractive_index_at_589_nm_by_polarisation": {"along a": 2.39, "along b": 2.4, "along c": 2.18}, "birefringence_at_long_wavelengths": 0.173, "birefringence_at_589_nm": 0.211, "abbe_number": 17, "onset_of_direct_absorption_at_1_per_μm_eV": 3.25, "onset_above_band_gap_eV": 0.32, "onset_of_direct_absorption_at_10_per_μm_eV": 4.16, "direct_absorption_at_589_nm_per_μm": 0, "efficiency_of_an_ideal_solar_cell_0.5_μm_thick_by_direct_absorption_percent": 2.3}, "structure": {"cell": {"a": 5.33, "b": 5.251, "c": 5.706}, "sites": [["Sn", "2a", 0, 0, 0], ["Te", "2b", 0.5, 0, 0.3331], ["O", "4c", 0.165, 0.2403, 0.2724], ["O", "4c", 0.3206, 0.6827, 0.5883]], "relaxed_in": "r²SCAN", "starting_structure": "a calculated one from the Alexandria database"}, "ground_state": {"method": "r²SCAN", "program": "dft", "energy_above_hull_meV_per_atom": 119, "magnetic_order": "none"}, "notes_on_the_results": {"notes": ["Every transition is moved up by 0.72 eV, which makes the least direct gap 3.12 eV, as in HSE06. The band gap in HSE06 is 2.94 eV, and without phonons nothing is absorbed between the two.", "The transition across r²SCAN's least direct gap, at the zone-boundary point k = (0.5, 0, 0), is weak: its Kane energy 2|p|²/m is 0.71 eV, as a mean over polarisations (0.00 along a, 2.1 along b and 0.00 along c). The first transition at that point whose mean Kane energy is 1 eV or more lies 0.39 eV higher.", "Some polarisation reaches 1 per μm at 3.14 eV, and at 3.76 eV all of them do, a spread of 0.62 eV. By axis, it is first reached at 3.52 eV along a, 3.14 eV along b and 3.76 eV along c.", "Up to 10 eV, the mean ε₂, smoothed by 0.1 eV, has peaks of 7.0 at 4.8 eV, 5.8 at 6.0 eV and 5.8 at 8.0 eV.", "Sunlight (AM1.5G) offers 2.2 mA/cm² above the band gap of 2.94 eV, of which a film 500 nm thick on a mirror, with no reflection at its front, absorbs 0.9 by direct transitions. With only the radiative loss of a perfect absorber with that gap, a film's efficiency would be 2.3%."]}, "run_times": {"this_property": ["HSE06 single point with band energies (12 atoms, 54 k-points, bands at 3 k-points): 17 s on 16 vCPUs (AMD EPYC).", "r²SCAN single point with independent-particle optics (12 atoms, 96 k-points, 48-point k-mesh for the optics, 90 bands, k·p interpolation between the k-points): 38 s on 4 vCPUs (AMD EPYC).", "r²SCAN single point with independent-particle optics (12 atoms, 96 k-points, 1 k-point for the optics, 18 empty bands): 16 s on 4 vCPUs (AMD EPYC).", "Together these used 8.1 vCPU-minutes."]}}